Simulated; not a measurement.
{"formula": "Y5Ir2O12", "space_group": "C2/m", "property": "band gap and magnetic moments under pressure", "method": {"name": "r²SCAN, from cells of slightly less and more volume with the shape and atoms relaxed, at 0 K", "program": "The DFT code (and the DFT code for the ground state's spin–orbit coupling)", "known_error": "In our tests of r²SCAN on nine mostly stiff crystals without moments, the gap's dE/d ln V was on average 1.0 eV from the measured one and its dE/dP 7 meV per GPa, though a soft crystal's error per GPa can be many times that, and those tests say nothing of a magnet's slopes."}, "notes": ["The remaining notes are on the crystal's structure and ground state.", "The ground state's two gaps alone don't show whether spin–orbit coupling has inverted the bands.", "The magnetic orders were compared without spin–orbit coupling, which is strong on Ir, and can change which is lowest.", "r²SCAN can choose the wrong magnetic order, or give one to a crystal that really has none."], "caution": "Some of these results are doubtful; see the notes after them.", "values": {"gap_slope_with_pressure_meV_per_GPa": -4.0, "gap_slope_with_log_volume_eV": 0.66, "least_direct_gap_slope_with_log_volume_eV": 0.56, "log_moment_slope_with_log_volume": 0.02, "hydrostatic_bulk_modulus_GPa": 163}, "structure": {"cell": {"a": 12.3, "b": 5.954, "c": 7.185, "beta": 107.09}, "sites": [["Y", "2a", 0, 0, 0], ["Y", "4i", 0.3008, 0, 0.1389], ["Y", "4i", 0.3073, 0, 0.6694], ["Ir", "4h", 0, 0.2477, 0.5], ["O", "4i", 0.0001, 0, 0.32], ["O", "4i", 0.4999, 0, 0.6864], ["O", "8j", 0.152, 0.2492, 0.0735], ["O", "8j", 0.1656, 0.2655, 0.5844]], "relaxed_in": "r²SCAN", "starting_structure": "a calculated one from the Alexandria database"}, "ground_state": {"method": "r²SCAN", "program": "The DFT code, and the DFT code for spin–orbit coupling, in r²SCAN's locally collinear form", "energy_above_hull_meV_per_atom": 9, "band_gap_eV": 0.25, "band_gap_with_spin_orbit_eV": 0.29, "magnetic_order": "antiferromagnetic"}, "notes_on_the_results": {"notes": ["With 1% less and more volume (steps of 0.01 in ln V), and the shape and atoms relaxed, in the same magnetic order, the pressure changes by +1.67 and −1.60 GPa, which is a bulk modulus of 163 GPa. Each 1% of volume changes a by 0.30%, b by 0.29% and c by 0.40%, and the angles too.", "The r²SCAN gap changes by −7 meV when squeezed and by +6 meV when stretched, so dE/d ln V is 0.66 eV and dE/dP is −4.0 meV per GPa.", "The least direct gap changes by −5 meV when squeezed and by +6 meV when stretched, so its dE/d ln V is 0.56 eV and its dE/dP is −3.4 meV per GPa.", "The integral of the spin density's size, which is 0.14 μB per atom, changes by 0.00% when squeezed and by +0.05% when stretched, so d ln m/d ln V is 0.02.", "A slope of under 1 eV in the volume is within the method's error, so even its sign is unsure.", "Spin–orbit coupling may invert the bands, and these values, which leave it out, could then be far off.", "The remaining notes are on the crystal's structure and ground state.", "Without a U, the gap in r²SCAN of a compound with moments on an open d shell can be several times too narrow.", "The two runs' gaps are 0.29 eV with the coupling and 0.26 eV without it. The gap with the coupling is given as it stands, so its difference from the ground state's own gap includes the change of PAW data.", "With spin–orbit coupling, Ir's spin density can point many ways within each atom, and r²SCAN has no unique form for that. The run with it takes the locally collinear form, which follows the spin's direction at each point. The gap and Ir's spin can depend strongly on that choice, and on the code. The projected form, which is the DFT code's default and takes only the spin along one axis, tends to give narrower gaps, and the multicollinear form wider ones. None is known to be the most accurate."]}, "run_times": {"this_property": ["r²SCAN relaxation in a fixed cell, 9 runs (38 atoms, 80 k-points, spin-polarised): from 95 s (3 steps) to 4.8 min (7 steps) on 16 vCPUs (AMD EPYC), summing to 29 min.", "r²SCAN single point with band energies, 3 runs (38 atoms, 80 k-points, bands at 155 k-points, spin-polarised): 80 s to 1.9 min each on 16 vCPUs (AMD EPYC), summing to 4.6 min.", "Together these used 9.0 vCPU-hours."]}}